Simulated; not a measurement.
{"step": "Si2H6* → 2 SiH3*", "covered_by": "Si*, 8 in the cell, or 5.9 a nm²", "face": "Ru(10-15)", "about": "Part of a network of reactions for the thermal atomic layer deposition of Ru on itself. The slab was cut from the crystal at rev-vdW-DF2's lattice (a = 2.711, c = 4.276 Å), and is 7.2 Å thick, with its lowest 50% of atoms held. It has narrow (0001) terraces, between steps of both close-packed sorts. In rev-vdW-DF2's tests of this slab with Cl, CO and an adatom, a finer k-mesh than the energies' moved an energy of adsorption by up to 0.01 eV (0.6%), a wider cell (where the site was the same) by 0.01 eV (0.6%), and more held layers by 0.13 eV (7.0%), where the percentages are of those energies' mean size.", "method": "Plane-wave PAW DFT in our DFT code. rev-vdW-DF2 made the structures and vibrations, from starts that learned potentials proposed, and r²SCAN+rVV10, optB88-vdW and RPBE are single points on those structures. optB88-vdW is close kin to rev-vdW-DF2, so their agreement shows little. RPBE has no dispersion, so it binds large fragments too weakly, to the slab and to each other. A star marks what is adsorbed. Energies are electronic, with no zero-point energy unless they say so. PET-MAD ran with D3 dispersion. The slab is Ru80, with its lowest 40 atoms held, in a cell of 1.35 nm² by 25 Å, with a dipole correction. Its k-mesh is 2×2 shifted for structures and 3×3 for energies, which are extrapolated from a Gaussian smearing of 0.2 eV. Each energy had a search for lower electronic states. rev-vdW-DF2's also tested for a magnet, and the other methods have spin only where it found one. In a bond or a structure the slab's atoms are marked (s) and the layer's (l), and z is from the slab's highest atom under the layer alone. Atoms count as bonded within 1.22 times the sum of their covalent radii plus 0.1 Å, and hollows of different stacking aren't told apart. Wavenumbers are with the slab held still, so by the reduced mass the stretch of a bond to one of its atoms is too low, by up to about half where that atom is much the lighter. The layer is held still too, so the stretch of a heavy atom's bond to one of its light atoms can be several times too low. The layer serves as the surface. Its atoms stay near their places in the lowest arrangement found in which all touch the slab, and none of the slab's moves by over about 1.8 Å. Each energy is taken against that layer alone. Whatever the equation names is added to the whole layer. Whether such a layer would form, or last at a process's temperature, isn't tested here. Each reactant and product is at its lowest found, in a cell of its own with the whole layer.", "the_layer_alone_in_rev-vdW-DF2": {"copies_by_their_bonds": {"Si to 5 Ru": 8}, "contacts_of_bonding_length_between_copies": {"Si–Si": 8}}, "search": "The learned potential PET-MAD began 18 scans and 40 guesses with the bonds half made, and refined the lowest. Another search began from a low pose of Si2H6* that DFT had relaxed. DFT tried only the lowest few paths, and a lower one may exist. Moves between sites are taken to be faster than the step.", "known_errors": ["Against 15 barriers of small molecules on Ru, Rh, Ir and NiAl, derived from measurements (three are those of functionals that match molecular beams, one of them RPBE), the mean absolute error was 0.41 eV (46% of the mean size) in rev-vdW-DF2, 0.50 (55%) in r²SCAN+rVV10, 0.35 (39%) in optB88-vdW and 0.16 (18%) in RPBE. On average rev-vdW-DF2 put the 7 from the gas 0.56 eV (77%) too low, the 5 splittings on the surface 0.29 eV (31%) too low and the 3 recombinations 0.28 eV (22%) too high. In rev-vdW-DF2, 29 differences between them of over 0.2 eV (0.87 on average) were 58% off, and 86% had the right sign. So rev-vdW-DF2 missed our pass mark (0.2 eV and 25%, with differences under 50% off and 85% right in sign). RPBE met it. Trends between faces are barely tested. No measured case had a halogen, a precursor or a large ligand, or was on Mo or a silicide.", "That check is of clean faces. Among spectators only two values were checked, water's binding among O on Ru and CO's barrier to burning among O on Rh (with 0.44 of a layer, against the measured 0.5), and the mean absolute error was 0.18 eV (20% of the mean size) in rev-vdW-DF2, 0.33 (37%) in r²SCAN+rVV10, 0.18 (21%) in optB88-vdW and 0.27 (30%) in RPBE. These are too few for a pass.", "A lower arrangement may exist. A fragment that is no step's reactant has seldom had such a start.", "Of 161 random states and tops on covered faces, a search twice as long from another seed found one lower by over 0.1 eV for 29 (18%), by 1.12 eV at most, and only a higher one for 25. It found one for 1 of the 2 that had none.", "In 14 random cases with no spin in the narrower cells, VASP's r²SCAN+rVV10 gave the saddles' heights over their two ends within 0.008 eV of this program's on average (1.0% of their mean size), and 0.04 eV at worst."], "outcome": "The top is a saddle that was converged on DFT's forces, with a negative curvature along its mode. DFT relaxations from its two sides gave the structures before and after it. Those could stop at 0.05 eV/Å, so either may be a shelf and no true minimum.", "top_above_the_reactants_eV": {"covered": {"rev-vdW-DF2": 0.22, "r²SCAN+rVV10": 0.23, "optB88-vdW": 0.24, "RPBE": 0.26, "range": "0.04 eV, 17% of their mean size (0.02 eV without RPBE)"}}, "top_above_the_free_molecule_eV": {"covered": {"rev-vdW-DF2": -3.15, "r²SCAN+rVV10": -3.59, "optB88-vdW": -2.86, "RPBE": -1.91, "range": "1.68 eV, 58% of their mean size (0.73 eV without RPBE)", "signs": "agree"}}, "top_above_the_products_eV": {"covered": {"rev-vdW-DF2": 1.78, "r²SCAN+rVV10": 2.09, "optB88-vdW": 1.62, "RPBE": 1.7, "range": "0.47 eV, 26% of their mean size (0.47 eV without RPBE)"}}, "rates": {"about": "By transition-state theory, at kT/h over the highest in free energy of the top and the two sides, with no tunnelling, diffusion or count of equivalent paths. Where two fragments meet, a constant is per site, and is to be multiplied by both coverages. The adsorbate's atoms vibrate harmonically on a rigid slab, with imaginary modes and those under 50 cm⁻¹ raised to that, which understates the entropy of what is loosely bound. They leave out the layer's own vibrations and the entropy of its arrangements.", "°C": [200, 300, 400], "forward": {"rev-vdW-DF2_zero_point_change_to_the_top_eV": -0.01, "rev-vdW-DF2_prefactor_over_the_top_at_300_°C_per_s": "2.8e+12", "log10_rate_constant_per_s": {"rev-vdW-DF2": [10.2, 10.6, 10.9], "r²SCAN+rVV10": [10.0, 10.5, 10.8], "optB88-vdW": [9.9, 10.4, 10.7], "RPBE": [9.8, 10.2, 10.6], "range": [0.4, 0.4, 0.3], "range_without_RPBE": [0.3, 0.2, 0.2]}}, "backward": {"rev-vdW-DF2_zero_point_change_to_the_top_eV": 0.04, "rev-vdW-DF2_prefactor_over_the_top_at_300_°C_per_s": "9.8e+12", "log10_rate_constant_per_s": {"rev-vdW-DF2": [-6.4, -3.0, -0.6], "r²SCAN+rVV10": [-9.7, -5.7, -2.9], "optB88-vdW": [-4.7, -1.6, 0.6], "RPBE": [-5.6, -2.3, 0.0], "range": [5.0, 4.1, 3.5], "range_without_RPBE": [5.0, 4.1, 3.5]}}, "from_the_gas": {"about": "Of an ideal gas that is trapped at every collision, and then either leaves or takes this step, on 15 sites a nm².", "collisions_per_site_and_s_at_10_Pa": [10000.0, 9300.0, 8600.0], "log10_chance_per_collision": {"rev-vdW-DF2": [0.0, 0.0, 0.0], "r²SCAN+rVV10": [0.0, 0.0, 0.0], "optB88-vdW": [0.0, 0.0, 0.0], "RPBE": [0.0, 0.0, 0.0], "range": [0.0, 0.0, 0.0], "range_without_RPBE": [0.0, 0.0, 0.0]}}}, "in_rev-vdW-DF2": {"apart": {"Si2H6*": "Si to 2 Ru (×2); H to 1 Ru (×2)", "SiH3*": "Si to 3 Ru; H to 1 Ru (×2)"}, "along_the_path": {"before": {"eV_against_the_top_on_the_structures_mesh": -0.23, "parting_Si1–Si5_Å": 2.85, "bonded": "Si to 2 Ru (×2); H to 1 Ru (×2)"}, "top": {"eV_against_the_top_on_the_structures_mesh": 0.0, "parting_Si1–Si5_Å": 3.01, "bonded": "Si to 2 Ru; H to 1 Ru (×2); Si to 3 Ru"}, "after": {"eV_against_the_top_on_the_structures_mesh": -0.28, "parting_Si1–Si5_Å": 3.48, "bonded": "Si to 3 Ru; H to 1 Ru (×2); Si to 2 Ru"}}, "at_the_top": {"bonds_to_the_slab_Å": {"Si1–Ru(s)": [2.41, 2.47], "H2–Ru(s)": [1.71], "Si5–Ru(s)": [2.42, 2.61, 2.62], "H8–Ru(s)": [1.71]}, "own_bonds_Å": {"Si1–H2": 1.76, "Si1–H3": 1.5, "Si1–H4": 1.5, "Si5–H6": 1.5, "Si5–H7": 1.51, "Si5–H8": 1.75}, "bader_charge_e": 0.23, "bader_charges_e": {"Si1": 1.86, "H2": -0.4, "H3": -0.65, "H4": -0.65, "Si5": 1.73, "H6": -0.64, "H7": -0.64, "H8": -0.38}, "work_function_eV": {"the_layer_alone": 4.97, "with_it": 4.91}, "wavenumbers_cm-1": "146i 113 168 195 289 309 313 376 485 505 520 609 637 658 931 948 956 995 1632 1650 1998 2060 2105 2106", "structure_Å": "Si1 0.00 0.00 1.99; H2 -0.20 1.71 1.62; H3 -0.91 -0.11 3.17; H4 1.37 0.12 2.57; Si5 0.91 -2.86 1.74; H6 2.21 -3.27 2.37; H7 0.20 -2.41 3.00; H8 0.22 -4.47 1.70; Ru(s) -0.54 -1.40 0.10; Ru(s) -0.87 1.32 0.09; Ru(s) 1.78 -2.51 -0.70; Ru(s) -0.32 -4.17 0.12"}}, "doubts": ["Some of these results are doubtful; see the notes after them."], "notes_on_the_results": {"doubts": ["In rev-vdW-DF2 2 of 4 starts of Si2H6* didn't stay as they were. The lowest of those became SiH3SiH2* + H*, 0.97 eV above the given state, which may be short-lived.", "On PET-MAD 34 of 40 starts of Si2H6* broke up, so it may split as it lands. Its state is only the lowest that stayed whole.", "In rev-vdW-DF2 3 of 5 starts of SiH3* on the clean face didn't stay as they were. The lowest of those became SiH* + 2 H*, 0.84 eV below the given state, which may be short-lived."]}, "run_times": ["a search for a fragment's layers with the learned potential PET-MAD (112 atoms): 3,566 s on 16 vCPUs (AMD EPYC).", "anneals by molecular dynamics, and relaxations with a learned potential, and not DFT (88 atoms): 108 s on one shared H100.", "relaxations with a learned potential, and not DFT (88 atoms): 2 s on one shared H100.", "rev-vdW-DF2 relaxation of a slab in our DFT code, 2 runs (88 atoms): 86 to 109 s each on 16 vCPUs (AMD EPYC).", "rev-vdW-DF2 single point on a slab in our DFT code, with a search for lower electronic states, 3 runs (88 to 96 atoms): 53 to 532 s each on 16 vCPUs (AMD EPYC).", "a search for a fragment's poses with the learned potential PET-MAD (96 atoms): 426 s on 16 vCPUs (AMD EPYC).", "a search for a step's saddles with the learned potential PET-MAD, 2 runs (96 atoms): 780 to 2,183 s each on 16 vCPUs (AMD EPYC).", "rev-vdW-DF2 search for a saddle and its ends in our DFT code, with the learned potential PET-MAD choosing the steps, 2 runs (96 atoms): 386 to 14,515 s each on 16 vCPUs (AMD EPYC, Intel Xeon).", "r²SCAN+rVV10 single point on a slab in our DFT code, with a search for lower electronic states, 2 runs (88 to 96 atoms): 235 to 259 s each on 16 vCPUs (AMD EPYC).", "optB88-vdW single point on a slab in our DFT code, with a search for lower electronic states, 2 runs (88 to 96 atoms): 88 to 114 s each on 16 vCPUs (AMD EPYC, Intel Xeon).", "RPBE single point on a slab in our DFT code, with a search for lower electronic states, 2 runs (88 to 96 atoms): 51 to 58 s each on 16 vCPUs (AMD EPYC).", "rev-vdW-DF2 force constants of an adsorbate by finite differences in our DFT code, 2 runs (96 atoms): 420 to 665 s each on 16 vCPUs (AMD EPYC)."]}